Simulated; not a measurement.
{"material": "amorphous Sb₃₄Ge₆Se₆₀", "nominal_atomic_percent": {"Ge": 6.0, "Sb": 34.0, "Se": 60.0}, "how_its_cells_were_made": "A learned potential (a NEP) cooled 6 melts of about 100 atoms (starting temperature 1200 K) at 0.7 K/ps, under 0.3 GPa, and another, PET-MAD, annealed them. VASP, in r²SCAN+rVV10 without spin, then relaxed each glass's atoms and volume at 0 K. The melts were cooled under a load, which was chosen to bring six trial glasses near their measured densities. So fast a quench leaves more disorder than a real glass has, and the composition may really crystallise or unmix.", "cell": "Number 2 of 5. One cell's values scatter about the glass's.", "atoms_in_the_cell": {"Ge": 6, "Sb": 34, "Se": 60}, "structure": {"method": "A learned potential's quench, last relaxed in r²SCAN+rVV10 by our DFT code.", "cubic_cell_side_angstrom": 14.608, "positions_angstrom": {"Ge": [[7.86, 11.41, 3.25], [2.51, 9.78, 0.11], [7.31, 12.0, 11.26], [11.02, 1.46, 13.29], [0.04, 8.24, 8.5], [1.42, 0.02, 10.18]], "Sb": [[10.44, 10.59, 0.95], [6.13, 6.54, 9.65], [9.25, 7.56, 3.66], [7.94, 0.77, 5.67], [10.42, 5.58, 13.16], [3.33, 13.9, 7.04], [5.24, 3.53, 0.72], [0.38, 11.34, 6.22], [13.23, 3.09, 1.13], [4.52, 2.91, 4.38], [13.46, 13.34, 12.46], [13.2, 7.79, 5.42], [9.74, 13.71, 9.62], [7.63, 0.8, 0.18], [11.86, 3.49, 10.03], [11.22, 12.38, 5.13], [12.12, 6.78, 0.61], [0.82, 5.37, 13.47], [14.49, 10.18, 2.36], [2.62, 8.37, 10.82], [13.77, 9.62, 12.98], [3.04, 1.52, 0.78], [12.18, 0.81, 7.08], [5.28, 11.0, 5.42], [4.45, 4.84, 11.43], [0.31, 2.23, 4.52], [6.24, 11.07, 14.51], [11.84, 4.48, 3.94], [4.58, 14.39, 12.16], [1.07, 3.76, 9.74], [2.3, 6.14, 5.22], [9.88, 6.8, 8.93], [6.75, 4.69, 6.39], [5.25, 7.62, 3.74]], "Se": [[13.18, 11.44, 0.27], [2.64, 12.34, 5.06], [8.77, 1.01, 8.14], [7.81, 9.59, 1.64], [12.91, 9.62, 7.8], [9.56, 12.79, 2.32], [12.13, 5.79, 11.21], [9.92, 2.46, 11.41], [1.02, 8.1, 0.78], [10.7, 8.2, 13.51], [8.1, 10.4, 12.81], [0.16, 7.54, 10.83], [2.0, 14.27, 12.46], [4.77, 14.13, 0.14], [13.69, 12.4, 4.09], [13.68, 0.28, 10.21], [4.96, 11.77, 11.7], [1.11, 4.03, 1.09], [10.99, 0.35, 4.79], [13.94, 6.0, 3.48], [13.67, 0.96, 2.46], [5.76, 12.48, 3.26], [3.42, 6.03, 2.84], [7.78, 14.28, 11.48], [8.29, 6.84, 11.01], [6.43, 4.07, 8.96], [13.29, 2.16, 13.29], [0.1, 0.39, 6.35], [12.9, 11.2, 11.1], [11.95, 12.78, 7.64], [5.53, 1.69, 6.43], [2.13, 12.68, 9.04], [8.76, 3.19, 5.3], [1.56, 3.23, 12.19], [2.14, 11.5, 1.66], [3.21, 6.41, 13.22], [8.45, 11.47, 9.25], [7.94, 7.02, 7.11], [4.74, 8.95, 14.54], [10.97, 13.71, 13.06], [3.12, 0.95, 3.32], [7.09, 5.85, 3.48], [9.89, 2.24, 0.57], [2.69, 1.8, 9.22], [5.64, 12.68, 7.33], [2.17, 9.22, 8.31], [0.97, 9.12, 4.92], [14.23, 6.22, 7.33], [10.62, 6.19, 5.49], [6.42, 2.54, 13.22], [9.99, 5.89, 1.78], [2.95, 5.59, 9.44], [4.53, 7.16, 6.22], [11.5, 9.32, 2.93], [13.04, 3.43, 6.04], [10.11, 4.3, 8.34], [2.7, 3.69, 6.1], [1.73, 10.5, 12.52], [6.84, 2.18, 2.28], [8.05, 10.54, 5.4]]}}, "density": {"method": "The volume that VASP's r²SCAN+rVV10 gave after the learned potential's quench.", "known_error": "It was about 4% under the measured density in 32 chalcogenide glasses and films.", "g_per_cm3": 4.96}, "thermal_conductivity": {"method": "Calculated by the harmonic theory of Allen and Feldman, in r²SCAN+rVV10 without spin, by our plane-wave PAW DFT code. That relaxed the cell's atoms again at its volume, to 0.003 eV/Å, and found its force constants by perturbation theory, at 300 eV and Γ. They were interpolated to 4×4×4 wavevectors, with the long-ranged forces of the Born charges. A mode's diffusivity sums its couplings to the others by the heat flux, and we gave that sum's delta function a Gaussian's standard deviation of 0.35 meV, which is four spacings of the lower half of the modes. The modes have Bose–Einstein statistics, and the structure is frozen at every temperature. Anharmonicity, the long free paths of sound waves, any electrons' heat and a film's interfaces are left out.", "known_error": "It usually reads low, and it failed its check on changes. For about 35 chalcogenide glasses and films at room temperature, it gave a median of about 0.75 of the measured value, and 0.6 to 1.15 for eight in ten. Most bulk selenides read about 0.7, as did Ge₂Sb₂Te₅, the best-measured film, while one laboratory's films and two Te-rich glasses mostly read high. It followed the changes among bulk Ge–Ga–Se glasses, but among like tellurides it did worse than assuming none. Other temperatures are unchecked, and many such glasses soften or crystallise below 600 K.", "at_300_k_w_per_m_k": 0.17, "along_x_y_and_z_at_300_k_w_per_m_k": [0.19, 0.144, 0.177], "by_temperature_w_per_m_k": {"100 K": 0.152, "150 K": 0.163, "200 K": 0.167, "250 K": 0.169, "300 K": 0.17, "400 K": 0.172, "500 K": 0.172, "600 K": 0.172}}, "dielectric_response": {"method": "Perturbation theory in r²SCAN+rVV10 by our DFT code, on one shifted k-point, with the ions' part from the harmonic modes at Γ. One soft mode can dominate that part in a cell.", "known_error": "These weren't checked against measurements, and defect levels in a quenched cell's gap can inflate them. In 99 chalcogenide cells the electronic constant was a median 6% above that of a method in VASP, and the static one 9%. In this cell, the program warned that the k-points may be too few for this response.", "electronic_dielectric_constant": 9.81, "static_dielectric_constant": 26.0, "mean_born_charges_e": {"Ge": 2.46, "Sb": 3.08, "Se": -1.99}}, "notes_on_the_results": {"remarks": ["One melt gave no relaxation. The relaxation stalled."]}, "run_times": ["r²SCAN+rVV10 relaxation, perturbation theory with a field and Allen–Feldman sums in our DFT code (100 atoms): 1,057 s on 16 vCPUs (AMD EPYC)."]}